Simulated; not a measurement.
{"formula": "Mg3Au4", "space_group": "R-3", "property": "optical response and colour of a metal", "method": {"name": "r²SCAN", "program": "dft", "known_error": "In our tests on 21 metals, its reflectance near 633 nm missed the measured one by 4 percentage points in the median, but by 19 to 28 in copper, TiN and AuAl₂, and in an earlier test by 38 in VN."}, "notes": ["The spectrum is that of independent particles, without local fields or spin–orbit coupling. The free electrons' damping isn't calculated, but taken as 0.1 eV. The transitions between bands are smeared by 0.1 eV, and their lifetimes, which would smooth peaks and dips, are left out.", "A reflectance is a flat surface's at normal incidence, and the colour is that of its mirror reflection in daylight. They and ε are means over polarisations. The film is free-standing and has that mean ε, and the sunlight is AM1.5G. The sphere is far smaller than the wavelength, and a value for a range is a mean over photon energy.", "r²SCAN puts the filled d bands of Au too high, so any transitions from them begin too low, in a true metal by some tenths of an eV.", "The lowest plasmon is taken as the first energy at which ε₁ rises through zero with an ε₂ under 2, or under 5 if that zero is sharp."], "structure": {"cell": {"a": 12.304, "c": 5.618}, "sites": [["Mg", "18f", 0.0475, 0.2267, 0.1981], ["Au", "3a", 0, 0, 0], ["Au", "3b", 0, 0, 0.5], ["Au", "18f", 0.0521, 0.2565, 0.6894]], "relaxed_in": "r²SCAN", "starting_structure": "a calculated one from the Open Quantum Materials Database"}, "values": {"unscreened_plasma_energy_of_free_electrons_eV": 6.53, "least_unscreened_plasma_energy_over_polarisations_eV": 6.46, "polarisation_of_plasmon_and_onset": "none, as they are those of the mean ε", "lowest_plasmon_eV": null, "interband_onset_eV": null, "reflectance_percent": {"450 nm": 81, "550 nm": 83, "633 nm": 82, "650 nm": 81}, "permittivity_at_633_nm": {"ε1": -25, "ε2": 16}, "interband_ε2": {"0.5 eV": 128, "0.75 eV": 60, "1 eV": 35, "1.25 eV": 30, "1.5 eV": 27, "2 eV": 14, "3 eV": 3.9, "5 eV": 3.7}, "plasmonic_quality_−ε1/ε2_at_633_nm": 1.6, "colour_CIELAB": {"L*": 93, "a*": -1, "b*": 1, "C*": 1}, "sunlight_absorbed_by_an_opaque_piece_percent": 17, "daylight_through_a_10_nm_film_percent": 25, "width_of_hyperbolic_range_eV": 0.0, "absorption_of_a_small_sphere_in_water_um2_per_um3": {"400 to 700 nm": 12, "700 to 1350 nm": 2.2}, "mean_interband_ε2_from_800_to_2500_nm": 48}, "ground_state": {"method": "r²SCAN", "program": "dft", "energy_above_hull_meV_per_atom": 9, "magnetic_order": "none"}, "notes_on_the_results": {"notes": ["The free electrons' plasma energy is 6.53 eV (6.6 across c and 6.5 along c). The mean ε₁ first rises through zero at 7.66 eV, but with an ε₂ of 2.2 that is too damped to count as a plasmon. With such a loss a zero counts only if its width is under a fifth of its energy, and this one's width is 6.17 eV. The mean ε has no plasmon up to 21 eV.", "The mean ε₂ of the transitions between bands is already over 1 at 0.3 eV, the lowest energy that is looked at, so no onset is given.", "Between 0.5 and 5 eV, a small sphere of it in water absorbs with its most prominent peak at 4.08 eV, where its cross-section for each volume is 129 μm² per μm³ and ε is −3.0 + 3.3i. The sphere's plasmon needs ε₁ near −3.5 and a small ε₂.", "From 7.63 eV to 7.72 eV, ε₁ is negative for one polarisation and positive for another. But to count as hyperbolic it has to be larger in size than ε₂ in both, and no such range is 0.05 eV wide. Within that stretch it comes nearest at 7.67 eV, where ε is 0.03 + 2.2i across c and −0.04 + 2.3i along c."]}, "run_times": {"this_property": ["r²SCAN single point with independent-particle optics (14 atoms, 288 k-points, 182 bands, k·p interpolation between the k-points): 42 s on 16 vCPUs (AMD EPYC)."]}}